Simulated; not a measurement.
{"subject": "Diffusion of one Ga adatom on Ru(0001), with a full layer of H in fcc hollows", "series": ["Adatoms on Ru(0001), with a full layer of H in fcc hollows, in which the adatom changes"], "substrate": "The cell has Ru₆₄H₁₆ and one adatom, in 10.79 × 10.79 Å at 120°, and is 22.9 Å high. The slab was cut from the bulk crystal, with 4 atomic layers. The lowest 2 are held at the bulk's places. Its lattice constants are r²SCAN+rVV10's. The clean slab was relaxed in each semilocal method, also from one random shake, which found nothing lower by over 0.02 eV.", "method": {"r²SCAN+rVV10": "Plane-wave PAW in the DFT code, with a cutoff of 510 eV (the middle of a smooth one), 3 × 3 k-points centred on Γ, Gaussian smearing of 0.15 eV extrapolated to zero, and a dipole correction. Sites and saddles were run without spin, unless a test of each found a lower magnetic state. Each site and saddle is converged to 0.03 eV/Å on DFT's own forces, and each saddle's DFT curvature along its path is negative or nearly zero, unless a doubt says otherwise. Forces had an SCF tolerance of 1e-6 eV an atom, which is looser than the default. Each energy had the default, and the program's search for lower electronic states.", "rev-vdW-DF2": "Converged in the same way in the same cell, with a cutoff of 510 eV. Its points began at r²SCAN+rVV10's, and it had no search of its own for other sites or paths.", "RPBE": "Converged in the same way in the same cell, with a cutoff of 510 eV. Its points began at r²SCAN+rVV10's, and it had no search of its own for other sites or paths.", "search": "The learned potential PET-MAD-S v1.6.0, corrected to this case's 13 r²SCAN+rVV10 points, proposed the structures. From 6 unlike places it found 2 sites and traced 2 paths between sites. Exchange with the surface's atoms isn't covered. Every energy here is DFT's, but which sites a saddle joins, and the stability of each point in other directions, rest on that corrected potential. Two uncorrected potentials also relaxed starts on and between the surface's caps, and gave no new low site.", "left_out": "The energies have no zero-point or thermal part, and no spin–orbit coupling. The cell is neutral, and the surface has no defects but those named."}, "known_errors": ["Against 87 measured barriers on flat faces, mostly of metals, r²SCAN+rVV10's median error is 26% (0.08 eV), more often too high than too low, which misses our mark of 20%. Between cases that share an adatom or a substrate and differ by over 0.1 eV, it has the right order in 169 of 186 pairs, with a mean error of 47% of the mean difference. The measurements have errors too, and those of different laboratories sometimes differ severalfold. Only 9 of them aren't on metals (Ge(001), Si(001), TiO2(110), graphene), and there the median error is 31% (0.09 eV), or 26% in PBEsol.", "Against 26 measured adsorption energies of metal atoms, nearly all on metals, r²SCAN+rVV10's median error is 26% (0.53 eV; always guessing the measured median gives 15%), and it binds too strongly in 21. That misses our mark of 10%.", "A harder search from other starts, begun on another potential, was made for 19 random cases of this sort (4 slower ones, on the less symmetric faces above all, had not ended, and may do worse). It changed 1 of 18 barriers by over 0.03 eV (+0.12 eV), and 3 more had a value in only one of the searches. Rearranged structures are only met by chance, and it met one over 0.1 eV below the usual search's lowest in 4 of those cases. In one its lowest site was 0.1 eV (3%) lower.", "Thicker or wider slabs of this sort weren't tried with an adatom."], "meanings": "An adsorption energy is from the clean slab and the free atom, and is negative where the atom binds. A barrier for hopping is the highest saddle on the lowest route that was found from the adatom's lowest site to a copy of it, less that site's energy. A structure counts as rearranged, and not as a site, if an atom of the slab has left its place, or if the adatom lies over 2 Å below where it would touch the slab from above (by covalent radii). Hydrogen isn't counted in that height, and at a site the hydrogens may have turned, and one may have left its atom, by up to 4.2 Å.", "energies_eV": {"barrier for hopping, in the easiest direction": {"r²SCAN+rVV10": 0.092, "rev-vdW-DF2": 0.068, "RPBE": 0.064}, "adsorption energy": {"r²SCAN+rVV10": -2.619, "rev-vdW-DF2": -2.527, "RPBE": -2.027}}, "agreement_between_methods": ["The barrier for hopping spans 0.028 eV among these 3 methods, or 37% of their mean size.", "The adsorption energy spans 0.592 eV among these 3 methods, or 25% of their mean size.", "They agree on the sign of each energy that more than one of them gives."], "rates_per_second": {"about": "At 25, 100, 250 and 400 °C, for crossing one copy of that saddle from the site that its barrier counts from, by transition-state theory with no tunnelling or recrossing. Every method takes r²SCAN+rVV10's prefactors, which treat the adatom alone, on a held slab, as a quantum harmonic oscillator. The prefactors haven't been checked against measurements, and an error of 0.1 eV in a barrier changes a rate 49-fold at 25 °C and 5.6-fold at 400 °C.", "hopping, in the easiest direction": {"prefactor": "1.6e12, 1.6e12, 1.6e12, 1.6e12 (from vibrations of 1.7, 1.7 and 3.4 THz at the site, and 1.4 and 4.3 THz across the saddle)", "note": "The barrier is under 3 kT from 25 °C in rev-vdW-DF2 and RPBE, and from 100 °C in r²SCAN+rVV10. The motion is then no longer by separate hops, and the rate is only a scale.", "r²SCAN+rVV10": "4.4e10, 9.1e10, 2.1e11, 3.3e11", "rev-vdW-DF2": "1.1e11, 1.9e11, 3.5e11, 4.9e11", "RPBE": "1.3e11, 2.2e11, 3.8e11, 5.3e11", "fastest_over_slowest": "3, 2.4, 1.9, 1.6"}}, "routes_in_r²SCAN+rVV10": {"barrier for hopping, in the easiest direction": "Routes of this height span the whole plane. On the corrected potential one of them has 2 moves, of 1.6 and 1.6 Å, and advances by (-2.7, 0.0) Å."}, "sites_and_saddles_in_r²SCAN+rVV10": {"lowest site": {"nearest_neighbours_A": "3 H at 2.16, 1 Ru at 2.91, 2 Ru at 2.92", "height_over_the_clean_slab's_outermost_atom_A": 1.43, "most_displaced_atom_of_the_slab": "H, by 0.05 Å", "adatom's_Bader_charge_e": 0.46, "adatom's_Hirshfeld_moment_muB": 0.0, "change_in_the_work_function_eV": -0.19, "atoms_around_the_adatom_A": "Ga 0.00 0.00 0.00; H 1.39 0.80 -1.44; H -1.39 0.80 -1.44; H 0.00 -1.61 -1.44; Ru 0.00 1.58 -2.45; Ru -1.37 -0.79 -2.45; Ru 1.37 -0.79 -2.45; H 0.00 3.10 -1.41; H 2.68 -1.55 -1.41; H -2.68 -1.55 -1.41; Ru 2.71 1.56 -2.47; Ru -2.71 1.56 -2.47; Ru 0.00 -3.13 -2.47"}, "saddle of the hop": {"energy_over_the_lowest_site_eV": 0.092, "nearest_neighbours_A": "2 H at 2.17, 1 H at 2.52, 1 Ru at 2.63", "height_over_the_clean_slab's_outermost_atom_A": 1.61, "most_displaced_atom_of_the_slab": "Ru, by 0.05 Å", "adatom's_Bader_charge_e": 0.49, "adatom's_Hirshfeld_moment_muB": 0.0, "change_in_the_work_function_eV": -0.35, "adatom's_rough_share_of_the_motion_along_the_path": 0.99, "atoms_around_the_adatom_A": "Ga 0.00 0.00 0.00; H 1.02 -1.01 -1.63; H -0.37 1.40 -1.62; H -1.70 -0.97 -1.59; Ru -0.37 -0.20 -2.59; H 2.33 1.35 -1.60; Ru 2.36 -0.20 -2.64; Ru 1.00 2.15 -2.64; H -0.36 -3.32 -1.60; H -3.06 1.36 -1.60; Ru 1.00 -2.55 -2.65; Ru -1.72 2.15 -2.65; Ru -1.72 -2.54 -2.64; Ru -3.07 -0.20 -2.64; H 3.68 -0.97 -1.60; H 0.99 3.68 -1.60"}}, "clean_surface": {"work_function_eV": {"r²SCAN+rVV10": 5.06, "rev-vdW-DF2": 5.17, "RPBE": 4.83}, "top_layer's_d_band_centre_from_the_Fermi_level_eV": {"r²SCAN+rVV10": {"Ru": -1.83}}}, "free_atom": {"moment_muB": {"r²SCAN+rVV10": 1.0, "rev-vdW-DF2": 1.0, "RPBE": 1.0}}, "run_times": ["r²SCAN+rVV10 relaxation of a clean slab (80 atoms): 441 s on 16 vCPUs (AMD EPYC).", "search for sites and paths on the learned potential PET-MAD-S v1.6.0 (81 atoms): 55 s on 8 vCPUs (Intel Xeon).", "r²SCAN+rVV10 single points that steer the search in the DFT code, 3 runs (81 atoms): 10 to 18 s each on one H100.", "search for sites and paths on the learned potential PET-MAD-S v1.6.0, corrected to the DFT points so far, 3 runs (81 atoms): 84 to 152 s each on 8 vCPUs (AMD EPYC, Intel Xeon).", "r²SCAN+rVV10 points that settle a minimum, and its search for lower states, in the DFT code, 2 runs (81 atoms): 47 to 56 s each on one H100.", "r²SCAN+rVV10 points that settle a saddle, and its search for lower states, in the DFT code (81 atoms): 46 s on one H100.", "search for sites between the caps, on the learned potential PET-MAD-S v1.6.0 (81 atoms): 28 s on 16 vCPUs (Intel Xeon).", "search for sites between the caps, on the learned potential PET-OMat-S v1.0.0 (81 atoms): 13 s on 16 vCPUs (Intel Xeon).", "r²SCAN+rVV10 single point of a clean slab, with the search for lower states, in the DFT code (80 atoms): 426 s on 16 vCPUs (AMD EPYC).", "r²SCAN+rVV10 states of a free atom in the DFT code (1 atoms): 92 s on 8 vCPUs (AMD EPYC).", "r²SCAN+rVV10 single points for the adatom's vibrations in the DFT code, 2 runs (81 atoms): 23 to 46 s each on one H100.", "rev-vdW-DF2 relaxation of a clean slab, 2 runs (80 atoms): 35 to 281 s each on 16 vCPUs (AMD EPYC).", "rev-vdW-DF2 single point of a clean slab, with the search for lower states, in the DFT code (80 atoms): 289 s on 16 vCPUs (AMD EPYC).", "rev-vdW-DF2 states of a free atom in the DFT code (1 atoms): 200 s on 8 vCPUs (AMD EPYC).", "rev-vdW-DF2 points that settle a minimum, and its search for lower states, in the DFT code, 2 runs (81 atoms): 32 to 41 s each on one H100.", "rev-vdW-DF2 points that settle a saddle, and its search for lower states, in the DFT code (81 atoms): 39 s on one H100.", "RPBE relaxation of a clean slab, 2 runs (80 atoms): 30 to 266 s each on 16 vCPUs (AMD EPYC).", "RPBE single point of a clean slab, with the search for lower states, in the DFT code (80 atoms): 233 s on 16 vCPUs (AMD EPYC).", "RPBE states of a free atom in the DFT code (1 atoms): 120 s on 8 vCPUs (Intel Xeon).", "RPBE points that settle a minimum, and its search for lower states, in the DFT code, 2 runs (81 atoms): 33 to 34 s each on one H100.", "RPBE points that settle a saddle, and its search for lower states, in the DFT code (81 atoms): 47 s on one H100."]}